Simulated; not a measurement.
{"formula": "Cr2GaC", "space_group": "P6_3/mmc", "property": "magnetocrystalline anisotropy and orbital moments", "method": {"name": "r²SCAN with spin–orbit coupling, in the projected form, by second variation, summed by tetrahedra", "program": "dft", "known_error": "On 20 ferromagnetic metals in our tests, given their measured structures and orders, it had the measured easy direction for 16 and the anisotropy constant within a factor of two for 10, but another order can reverse its sign. r²SCAN has no unique form for spins that can tilt. On 60 random magnets with small cells, in the DFT code but with smearing, older PAW data and coarser k-meshes, the spin–orbit part in its multicollinear form, which we trust less, differed from the projected form's by a median of 21%, and had the other sign for 6. In the projected form, second variation came within 10% of self-consistent runs for 56 of the 58 of those that had both."}, "notes": ["In the calculated order, spins are opposed in all of the Cr–Cr pairs at 2.69 Å and in none at 2.96 Å. The real crystal's pattern can be another.", "The anisotropy is for 0 K, and includes the dipolar energy. We haven't tested the orbital moments against measurements.", "The remaining notes are on the crystal's structure and ground state.", "r²SCAN can give a metal moments that are too large, or that the real one lacks, and can choose the wrong order."], "caution": "Some of these results are doubtful; see the notes after them.", "values": {"anisotropy_constant_MJ_per_m3": -0.46, "anisotropy_energy_meV_per_magnetic_atom": -0.068, "easy_plane_at_right_angles_to": "c", "direction_is_clear_of_the_k_point_error": true, "orbital_moments_μB": {"spins along c": {"Cr": -0.009, "Ga": -0.002}, "spins along a": {"Cr": -0.012, "Ga": 0.0}}}, "structure": {"cell": {"a": 2.963, "c": 12.474}, "sites": [["Cr", "4f", "1/3", "2/3", 0.5834], ["Ga", "2c", "1/3", "2/3", 0.25], ["C", "2a", 0, 0, 0]], "relaxed_in": "r²SCAN", "starting_structure": "a calculated one from the Materials Project"}, "ground_state": {"method": "r²SCAN", "program": "dft", "energy_above_hull_meV_per_atom": 0, "magnetic_order": "antiferromagnetic"}, "notes_on_the_results": {"notes": ["Spin–orbit coupling is added to the collinear state by second variation. In r²SCAN the spin moments within atomic spheres are Cr ±1.85, Ga ±0.09 μB.", "The spins lie in the plane at right angles to c. Along c they cost 0.068 meV per magnetic atom more, so K = −0.46 MJ/m³, to within about 0.03 from the k-points and how they are summed.", "In meV per magnetic atom, the energy along a less that along c is made of +0.006 from spin–orbit coupling in second variation with smearing, +0.000 from removing the smearing and −0.074 from the dipolar fields between the atoms (without a sample's shape). Half the change in each element's spin–orbit energy is Cr +0.025, Ga −0.019, C +0.000. That splits what two elements cause together equally between them, and would add up to the first part if second order were exact.", "Orbital moments are means over a site's atoms, projected on orthogonalised (Löwdin) atomic orbitals, in second variation, and positive where parallel to the atom's spin.", "The elements' parts nearly cancel, so second variation may be far off a self-consistent result.", "The dipolar part is summed over the spin density of the run without spin–orbit coupling. It leaves out each atom's field on itself, taking an atom to be all the points that lie nearest to it. With touching spheres as the atoms, it would be −0.069 meV per magnetic atom, in place of −0.074.", "In its projected form, r²SCAN sees the spin density only along the direction that is being tested, so a tilt of the spins away from that direction has no exchange field.", "The finest k-mesh has 4,056 points. The directions' energies are summed on it by tetrahedra, which have no smearing but converge more slowly with the k-mesh. The density, the spin and orbital moments and the elements' shares have a Gaussian smearing of 0.1 eV. The PAW data and the cutoff, of 528 eV, are the defaults of the DFT code."]}, "run_times": {"this_property": ["r²SCAN single point (8 atoms, 507 k-points, spin-polarised): 22 s on 4 vCPUs (Intel Xeon).", "NumPy and SciPy, dipolar sum over the spin density: 4 s on 4 vCPUs (Intel Xeon).", "r²SCAN single point with force-theorem magnetic anisotropy, continued from the converged state (8 atoms, 507 k-points, 4,056-point k-mesh for the non-self-consistent bands, spin-polarised): 3.7 min on 4 vCPUs (Intel Xeon).", "Together these used 17 vCPU-minutes."]}}